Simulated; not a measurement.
{"subject": "Segregation of Ni in place of Si to the coherent interface of C54 TiSi2(001) with O-terminated α-quartz SiO2(0001)", "series": ["Guests in place of Si at the coherent interface of C54 TiSi2(001) with O-terminated α-quartz SiO2(0001), in which the guest changes", "Ni in place of Si at the interfaces of TiSi2 (C54), in which the other material or the faces that meet changes"], "method": "Plane-wave PAW r²SCAN, at a cutoff of 540 eV, with no spin–orbit coupling, zero-point energy or entropy. The periodic cell has 108 sites and one guest for every 0.59 nm² of the interface, 8.2 Å from its images. Its size is fixed, and its second interface, whose atoms are held, is 12.8 Å away across the TiSi2. The learned potential PET-MAD proposed forms at the interface from 64 starts. r²SCAN relaxed 7 of those forms, mostly the likeliest to be lowest. The perfect crystal, in a cell of 96 sites, was searched likewise. Throughout, the perfect crystal included, the guest replaces one Si atom. It may prefer another sort of site, which isn't compared here. A guest beside a vacancy wasn't tried, and a large one may lie lower there. Nor was it tried on the sites of the SiO2 or inside that, where it may lie lower. Relaxations ran to 0.015 eV/Å, looser than the program's default, on 6 k-points with a Gaussian smearing of 0.25 eV. Each energy is a single point on 41 k-points, at a smearing of 0.15 eV, with a search for lower electronic states, extrapolated to no smearing. In those the program solves a few k-points and interpolates to the rest, which isn't its default, and the search's trials take a coarser mesh. The other cells' meshes are about as dense. The other methods are such single points on r²SCAN's lowest structures, scaled to their own volume of TiSi2: PBEsol (510 eV, lengths × 0.996) and RPBE (510 eV, lengths × 1.0114). Neighbours are an element's atoms up to 1.25 times as far as its nearest. A Bader charge is left out where the program warned that the basins are ill-defined. A segregation energy is a form's energy less that of the guest's lowest form in the perfect crystal, so a negative one means that the interface binds it. Whether the guest would dissolve or precipitate isn't tested.", "known_errors": "In our tests on 6 cases at interfaces, twice the area moved the lowest segregation energy by 0.04 eV on average (8% of the mean size, and at most 0.11 eV), and the change in the work of separation by 0.07 eV on average (8% of the mean size, and at most 0.18 eV). Harder searches on other potentials found a form over 0.05 eV lower, in the bulk or at the interface, in none of 20 random cases, and on the faces in 4 of 20. None of those tests had a compound wire or SiO2. ", "lab_check": "Too few measurements could be compared to pass or fail our segregation energies at interfaces. Against the only one, a loosely measured enthalpy at Al's interface with Al₂O₃, r²SCAN bound the guest too weakly, by 57% of the measured size.", "clean_interface": {"method": "r²SCAN", "surface_cells_of_wire_and_partner": [1, 1], "angle_between_their_shortest_lattice_vectors_deg": 0.1, "wire_strain_percent": 0, "partner_principal_strains_percent": [-2.9, -3.4], "wire_thickness_A": 12.8, "partner_thickness_A": 11.4, "wire_atoms_in_a_full_layer": 9, "wire_atoms_added_at_the_interface": -6, "wires_outer_layers": [{"atoms": 3, "spacing_from_the_partners_first_layer_A": 0.36}, {"atoms": 9, "spacing_from_the_partners_first_layer_A": 2.23}], "pairs_across_the_interface": {"Si-O": {"shortest_A": 1.65, "within_2.12_A": {"pairs_per_nm2": 6.8, "mean_A": 1.7}}, "Si-Si": {"shortest_A": 2.88}, "Ti-O": {"shortest_A": 1.94, "within_2.71_A": {"pairs_per_nm2": 11.9, "mean_A": 2.22}}, "Ti-Si": {"shortest_A": 2.91, "within_3.25_A": {"pairs_per_nm2": 3.4, "mean_A": 3.07}}}, "work_of_separation_J_m2": 6.42, "parted_face": "The faces keep the interface's own arrangement or number of atoms, so they aren't both perfect.", "work_of_adhesion_against_a_perfect_face_J_m2": 6.09, "work_of_parting_one_layer_within_the_wire_J_m2": 3.26, "bonds_that_the_partners_bare_face_formed_A": {"O-O": [1.61, 1.61, 1.61]}, "found_by": "learned potentials' searches over translations and the number of the wire's formula units, with the lowest forms relaxed in r²SCAN. The orientation and termination were chosen, and the interface was kept sharp."}, "in_the_perfect_crystal": [{"form": "in place of Si", "r²SCAN": {"site_without_the_guest": {"neighbours": "5 Si at a mean 2.66 Å and 5 Ti at a mean 2.67 Å", "Voronoi_volume_A3": 13.9}, "guest_to_neighbours_A": {"Si": [2.43, 2.43, 2.47, 2.64, 2.65], "Ti": [2.6, 2.6, 2.74, 2.75, 2.82]}, "guest_Voronoi_volume_A3": 13.2, "largest_move_of_the_host_A": 0.18, "guest_Bader_charge_e": -0.55}}], "at_the_interface": [{"form": "in place of Si, 0.4 Å from the plane, towards the SiO2", "such_places_per_nm2": 1.7, "r²SCAN": {"site_without_the_guest": {"neighbours": "2 O at a mean 1.70 Å", "Voronoi_volume_A3": 12.3}, "guest_to_neighbours_A": {"O": [1.86, 2.12], "Si": [2.16, 2.21], "Ti": [2.53, 2.99]}, "guest_Voronoi_volume_A3": 13.5, "largest_move_of_the_host_A": 0.3, "guest_Bader_charge_e": -0.2, "segregation_energy_eV": -1.58}}, {"form": "in place of Si, 1.4 Å from the plane", "such_places_per_nm2": 1.7, "r²SCAN": {"site_without_the_guest": {"neighbours": "4 Si at a mean 2.55 Å, 4 Ti at a mean 2.72 Å and 4 O at a mean 3.54 Å", "Voronoi_volume_A3": 15.7}, "guest_off_that_site_A": 0.38, "guest_to_neighbours_A": {"Si": [2.17, 2.35, 2.46, 2.68], "Ti": [2.53, 2.57, 2.88, 3.06]}, "guest_Voronoi_volume_A3": 14.0, "largest_move_of_the_host_A": 0.56, "guest_Bader_charge_e": -0.69, "segregation_energy_eV": -1.55}}, {"form": "in place of Si, 1.4 Å from the plane", "such_places_per_nm2": 1.7, "r²SCAN": {"site_without_the_guest": {"neighbours": "4 Si at a mean 2.52 Å and 4 Ti at a mean 2.73 Å", "Voronoi_volume_A3": 15.5}, "guest_to_neighbours_A": {"Si": [2.13, 2.27, 2.43, 2.44, 2.55], "Ti": [2.61, 2.83, 2.86, 2.89]}, "guest_Voronoi_volume_A3": 13.4, "largest_move_of_the_host_A": 0.47, "guest_Bader_charge_e": -0.77, "segregation_energy_eV": -1.46}}, {"form": "in place of Si, 1.4 Å from the plane", "such_places_per_nm2": 1.7, "r²SCAN": {"site_without_the_guest": {"neighbours": "5 Si at a mean 2.64 Å and 5 Ti at a mean 2.64 Å", "Voronoi_volume_A3": 14.1}, "guest_to_neighbours_A": {"Si": [2.15, 2.45, 2.53, 2.54, 2.68], "Ti": [2.63, 2.72, 2.76, 2.78, 2.9]}, "guest_Voronoi_volume_A3": 13.5, "largest_move_of_the_host_A": 0.35, "segregation_energy_eV": -1.42}}, {"form": "in place of Si, 1.3 Å from the plane", "such_places_per_nm2": 1.7, "r²SCAN": {"site_without_the_guest": {"neighbours": "4 Si at a mean 2.55 Å and 4 Ti at a mean 2.76 Å", "Voronoi_volume_A3": 15.9}, "guest_to_neighbours_A": {"Si": [2.14, 2.37, 2.46, 2.58, 2.6], "Ti": [2.7, 2.82, 2.86, 2.87]}, "guest_Voronoi_volume_A3": 14.2, "largest_move_of_the_host_A": 0.31, "guest_Bader_charge_e": -0.58, "segregation_energy_eV": -1.36}}, {"form": "in place of Si, 0.5 Å from the plane, towards the SiO2 (the tightest site)", "such_places_per_nm2": 1.7, "r²SCAN": {"site_without_the_guest": {"neighbours": "2 O at a mean 1.71 Å", "Voronoi_volume_A3": 11.6}, "guest_to_neighbours_A": {"O": [1.84, 2.02], "Si": [2.19, 2.2]}, "guest_Voronoi_volume_A3": 12.3, "largest_move_of_the_host_A": 0.25, "guest_Bader_charge_e": -0.23, "segregation_energy_eV": -1.35}}, {"form": "in place of Si, 1.4 Å from the plane (the roomiest site)", "such_places_per_nm2": 1.7, "r²SCAN": {"site_without_the_guest": {"neighbours": "4 Si at a mean 2.64 Å and 4 Ti at a mean 2.71 Å", "Voronoi_volume_A3": 18.2}, "guest_to_neighbours_A": {"Si": [2.33, 2.4, 2.42, 2.54], "Ti": [2.48, 2.71, 2.88, 2.97]}, "guest_Voronoi_volume_A3": 16.7, "largest_move_of_the_host_A": 0.41, "guest_Bader_charge_e": -0.52, "segregation_energy_eV": -1.26}}], "lowest_form": {"segregation_energy_eV": {"r²SCAN": -1.58, "PBEsol": -1.57, "RPBE": -1.43}, "agreement": "The methods agree on the sign. In r²SCAN, PBEsol and RPBE the interface binds the guest. They span 0.15 eV, or 9% of the largest."}, "cohesion": {"method": "The cell is parted between its two materials by 13 Å of vacuum, with a dipole correction, and relaxed. The change in the work of separation is the guest's energy on the faces less that in its lowest form at the interface (Rice and Wang's measure), so a positive one strengthens it and a negative one embrittles it. This is ideal brittle parting, with no plasticity, and it matters only as far as the guest gathers there. r²SCAN relaxed 5 of the potential's forms on the faces. The two materials stay joined at the cell's second interface.", "lab_check": "This sort missed its lab check, of the sign of a guest's effect on adhesion. With the guest in the lowest form that counted on either face, r²SCAN (in some cases r²SCAN+rVV10) had the right sign in 12 of 13 cases where it lowers a measured adhesion, and in 6 of 11 where it raises one (3 of 11 before we found values on oxides' faces unsound, and stopped counting them). With the guest kept on the wire's face those were 9 of 13 and 9 of 11. Most of the measurements are loose, and a bare face can be far more reactive than a real one.", "doubts": ["The bare oxygen-rich face is far more reactive than a real one, and the lowest way of pairing its oxygens wasn't searched for.", "Some of these results are doubtful; see the notes after them."], "with_the_guest_on_the_face_of_the_wire": {"form": "2.4 Å beneath the outermost plane of the face of TiSi2, with one Si site left empty 3.3 Å away", "r²SCAN": {"site_without_the_guest": {"neighbours": "2 Si at a mean 2.34 Å and 3 Ti at a mean 2.79 Å"}, "guest_off_that_site_A": 3.26, "guest_to_neighbours_A": {"Si": [2.17, 2.23, 2.24, 2.32], "Ti": [2.54, 2.56, 2.82, 2.88, 2.91]}, "guest_Voronoi_volume_A3": 12.5, "largest_move_of_the_host_A": 1.18, "guest_Bader_charge_e": -1.16, "change_in_work_function_eV": -0.21, "segregation_energy_eV": -1.77}, "change_in_work_of_separation_eV_per_guest": {"r²SCAN": -0.19, "PBEsol": 0.04, "RPBE": -0.03}, "at_this_coverage": {"r²SCAN": {"J_m2": -0.05, "percent_of_the_clean_work": -0.8}}, "agreement": "In r²SCAN it lowers the work of this parting, which may not be the easiest. In PBEsol and RPBE the value is within 0.05 eV of zero. They span 0.23 eV, or 121% of the largest."}, "with_the_guest_on_the_face_of_the_other_material": "No value is given. That parting may be the easier one.", "notes_on_the_results": {"doubts": ["In r²SCAN, on the faces, the cell without the guest is magnetic, which may be an artefact.", "The clean TiSi2 parts more easily within itself, so this isn't where the joint would break, and its own atoms may also gain by staying on the other face.", "So its faces are metastable, and the value of a guest that disturbs them is unsure by up to about 1.6 eV."]}}, "structure": {"about": "The lowest form at the interface, relaxed in r²SCAN, in Å, from the guest outwards. The interface is normal to z.", "cell": [[7.115, 4.132, 0.0], [-7.158, 4.132, 0.0], [-1.769, 0.437, 24.259]], "atoms": "Ni 0.00 0.00 0.00; O 0.86 -0.19 1.64; O -1.33 1.52 0.66; Si 1.27 0.53 -1.67; Si -1.05 -1.00 -1.67; Ti -1.15 1.71 -1.47; Si 1.46 -1.61 1.98; Ti 1.35 -2.28 -1.38; O 1.67 -2.48 0.59; Si -0.98 2.41 2.00; O -1.71 -1.64 2.56; O 0.55 2.56 2.45; Ti -3.51 1.34 0.46; Si 1.36 3.13 -1.68; O -3.60 -0.20 1.47; Si 0.11 1.16 -3.72; Si -3.50 0.41 -1.76; O 0.68 -2.41 3.15; Si 0.13 -1.61 -3.72; Si 3.63 -0.99 -1.53; Si -3.19 -1.65 1.96; O -1.77 1.78 3.26; O 3.06 -1.63 2.47; O 3.94 1.52 0.59; Ti 3.65 1.88 -1.53; Ti -2.24 -0.22 -3.78; Si -0.79 -2.16 3.78; Si 1.47 2.03 3.68; Ti 2.50 -0.22 -3.71; O 0.97 0.65 4.35; O 2.95 1.83 3.06; Si 4.78 0.10 0.19; Si -2.29 2.52 -3.68; Si 2.45 2.53 -3.76; O -0.81 -1.09 4.99; Ti 0.08 3.91 -3.72; Si -3.27 2.02 3.81; Si 0.09 0.10 5.59; O 5.53 -0.28 1.60; O -3.83 0.65 4.40; Ti 0.09 -0.23 -5.87; O 1.45 3.09 4.91; Si -4.69 1.19 -3.73; Si 4.88 1.19 -3.71; Si 6.11 0.58 -1.61; O 3.83 -1.01 4.97; Si 0.04 2.52 -5.86; O -0.89 1.22 6.22; Si -2.26 1.20 -5.88; Si 2.50 1.17 -5.87; Si -2.31 -1.62 -5.88; Si 2.43 -1.61 -5.87; Si 0.15 -2.95 -5.87; O 1.06 -0.41 6.78; O 1.46 -2.91 6.23; O 5.76 0.60 4.40; Si -4.75 0.09 5.60; Si 4.81 0.10 5.62; O 3.87 1.26 6.22; Ti -4.67 -0.21 -5.87; Ti 4.85 -0.22 -5.84; O -3.79 -0.43 6.78; Si 1.56 -1.80 7.42; Si -0.85 2.30 7.42; O -1.42 3.68 6.81; Si -1.14 0.45 -8.02; Si 1.32 -0.90 -8.00; Si -3.21 -1.79 7.43; Ti 1.27 1.84 -7.99; O -1.71 -1.61 7.97; O 0.65 2.50 7.96; Ti -1.09 -2.29 -8.00; O 3.07 -1.66 7.95; Si -3.44 -0.91 -8.00; Si 3.62 0.45 -8.01; Si 1.26 -3.68 -8.02; O 0.68 -2.23 8.70; O -1.71 1.84 8.70; Ti 3.67 -2.29 -8.00; O 3.03 1.88 8.70; Si -0.83 -2.11 9.24; Si 1.52 2.01 9.24; Si -3.23 1.99 9.23; O 1.07 0.64 9.92; Si 6.07 -0.90 -7.99; Si 1.26 0.43 -10.11; Si -1.11 -0.89 -10.14; Ti -1.12 1.85 -10.19; O -0.95 -0.97 10.42; Ti 1.28 -2.28 -10.19; O -1.29 -3.48 9.92; O -3.70 0.63 9.93; Si -3.49 0.42 -10.11; Si 1.25 3.24 -10.13; Si 3.65 -0.89 -10.14; Ti 3.64 1.85 -10.19; O 3.83 -1.00 10.40; Ti 0.71 0.13 11.70; Si 6.02 0.42 -10.11; O -5.72 -0.98 10.41; Si -1.74 -1.06 11.93; Si -1.49 1.56 12.12; Si 0.62 3.08 11.92; Si 3.03 -1.06 11.91; Ti -4.05 0.13 11.71; Si 0.91 -2.58 12.12; Si 3.27 1.55 12.11; Ti 5.47 0.13 11.70"}, "run_times": ["relaxations with the learned potential PET-MAD, which propose the guest's sites, 3 runs (96 to 108 atoms): 65 to 369 s each on 16 vCPUs (AMD EPYC).", "r²SCAN relaxation, 23 runs (96 to 108 atoms): 93 to 1,620 s each on 8 vCPUs (AMD EPYC, AMD EPYC 9755, Intel Xeon).", "r²SCAN single point, with a search for lower electronic states, in the DFT code, 2 runs (96 to 108 atoms): 337 to 735 s each on 8 vCPUs (AMD EPYC).", "r²SCAN single point, with a search for lower electronic states, in the DFT code, 10 runs (96 to 108 atoms): 236 to 1,145 s each on 16 vCPUs (AMD EPYC, AMD EPYC 9755, Intel Xeon, Intel Xeon Platinum 8488C).", "PBEsol stresses of the perfect crystal, for its lattice, in the DFT code (6 atoms): 76 s on 16 vCPUs (AMD EPYC).", "PBEsol single point, with a search for lower electronic states, in the DFT code, 4 runs (96 to 108 atoms): 206 to 965 s each on 8 vCPUs (AMD EPYC, AMD EPYC 9755, Intel Xeon).", "RPBE stresses of the perfect crystal, for its lattice, in the DFT code (6 atoms): 59 s on 16 vCPUs (AMD EPYC).", "RPBE single point, with a search for lower electronic states, in the DFT code, 4 runs (96 to 108 atoms): 172 to 663 s each on 8 vCPUs (AMD EPYC, AMD EPYC 9755, Intel Xeon).", "r²SCAN single point, with a search for lower electronic states, in the DFT code (108 atoms): 41 s on one H200.", "PBEsol single point, with a search for lower electronic states, in the DFT code, 2 runs (108 atoms): 215 to 280 s each on 16 vCPUs (AMD EPYC, Intel Xeon).", "PBEsol single point, with a search for lower electronic states, in the DFT code (108 atoms): 22 s on one H200.", "RPBE single point, with a search for lower electronic states, in the DFT code, 2 runs (108 atoms): 246 to 457 s each on 16 vCPUs (AMD EPYC, Intel Xeon).", "RPBE single point, with a search for lower electronic states, in the DFT code (108 atoms): 28 s on one H200."]}